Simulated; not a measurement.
{"formula": "Y2Ru2In", "space_group": "P4/mbm", "property": "plasma frequency and Fermi velocity", "method": {"name": "r²SCAN", "program": "The DFT code and BoltzTraP2 26.3.1", "known_error": "In our tests on 28 metals, its plasma frequencies missed the measured ones by 13% in the median and were mostly too high, most of all in the magnets Fe and FeSn, at 1.7 and 2.6 times the measured."}, "notes": ["BoltzTraP2 interpolated the bands from 616 irreducible k-points. The sums over the Fermi surface are at 300 K, without spin–orbit coupling. The plasma frequency is Drude's, unscreened. All electrons are taken to have one mean free path λ, which isn't calculated. Correlations that make electrons heavier are left out."], "structure": {"cell": {"a": 7.061, "c": 4.257}, "sites": [["Y", "4g", 0.1783, 0.6783, 0], ["Ru", "4h", 0.3766, 0.8766, 0.5], ["In", "2b", 0, 0, 0.5]], "relaxed_in": "r²SCAN", "starting_structure": "a calculated one from the Alexandria database"}, "values": {"plasma_frequency_eV": 2.99, "rms_fermi_velocity_1e5_m_per_s": 3.65, "resistivity_times_mean_free_path_1e-16_ohm_m2": 24.1, "lowest_plasma_frequency_eV": 2.62, "highest_plasma_frequency_eV": 3.61, "resistivity_times_mean_free_path_along_best_axis_1e-16_ohm_m2": 18.5, "resistivity_times_mean_free_path_along_worst_axis_1e-16_ohm_m2": 28.5}, "ground_state": {"method": "r²SCAN", "program": "dft", "energy_above_hull_meV_per_atom": 58, "magnetic_order": "none"}, "notes_on_the_results": {"notes": ["The plasma frequency is 2.62 eV in the ab plane and 3.61 along c, with a root mean square of 2.99. On their own k-mesh, these sums have 0.54 states per eV and atom at the Fermi level.", "The resistivity times λ is 28.5 × 10⁻¹⁶ Ω m² in the ab plane and 18.5 along c, with a harmonic mean of 24.1."]}, "run_times": {"this_property": ["r²SCAN single point with band energies (10 atoms, 192 k-points, bands at 48 k-points): 13 s on 4 vCPUs (Intel Xeon).", "r²SCAN single point with band energies, 6 runs (10 atoms, 192 k-points): from 8 s (bands at 110 k-points) to 25 s (bands at 252 k-points) on 16 vCPUs, summing to 98 s.", "BoltzTraP2, band interpolation and Boltzmann transport, 4 runs (10 atoms, 7 bands): from 3 s (48 irreducible k-points) to 6 s (616 irreducible k-points) on 4 vCPUs (AMD EPYC), summing to 16 s.", "Together these used 28 vCPU-minutes."]}}